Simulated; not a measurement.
{"formula": "LaSbO4", "space_group": "P2_1/c", "property": "Seebeck coefficient against doping and temperature", "of": {"carriers": "electrons"}, "method": {"name": "Boltzmann equation at a constant relaxation time, on r²SCAN's bands with spin–orbit coupling", "program": "Our DFT code and BoltzTraP2 26.3.1", "known_error": "In our only tests with gaps over 1 eV in r²SCAN, on three oxides and TiCoSb, whose gaps reach 2.2 eV, it fell short of all 14 measured coefficients, typically by a third. Our checks add no k-points between the lines that a note describes, so a value can occasionally be off by several times what they show, above all where many bands cross near an edge, as in a supercell."}, "notes": ["Each mass is that of one parabolic band with as many electrons and the same conductivity or Seebeck coefficient.", "The values without an axis are for grains of all orientations side by side. In so low a symmetry the axes are the conductivity's principal ones, which are found anew at each doping and temperature.", "While one sign of carrier conducts, the coefficient depends on how the relaxation time changes with energy, and not on its length. The second set of values has scattering in proportion to the density of states, which in doped crystals missed measurements by more, nearly always falling short, and sometimes had the wrong sign.", "The highest power factor is sought among the dopings of 10¹⁷ to 10²¹ per cm³ that give the coefficient the carriers' own sign, and leave the Fermi level within 0.5 eV of the gap.", "Doping only moves the Fermi level in the static crystal's bands, which is crude at 10²¹ per cm³. Phonon drag and polarons are left out, and whether the crystal can be so doped or so heated isn't calculated.", "The remaining notes are on the crystal's structure and ground state.", "The gap in r²SCAN is typically 20 to 30% too narrow, by our tests."], "caution": "Some of these results are doubtful; see the notes after them.", "values": {"net_doping_per_cm3": [1e+18, 1e+19, 1e+20, 1e+21], "seebeck_coefficient_microvolt_per_K": {"300 K": [-415, -224, -75, null], "600 K": [-507, -311, -134, -34], "900 K": [-560, -364, -178, -50]}, "seebeck_coefficient_with_scattering_by_density_of_states_microvolt_per_K": {"300 K": [-368, -179, -45, null], "600 K": [-454, -259, -89, 7], "900 K": [-504, -307, -124, 6]}, "seebeck_coefficient_by_axis_microvolt_per_K": {"best conducting": {"300 K": [-415, -224, -76, null], "600 K": [-507, -311, -134, -38], "900 K": [-560, -363, -176, -58]}, "second": {"300 K": [-415, -223, -75, null], "600 K": [-507, -311, -135, -33], "900 K": [-562, -365, -180, -46]}, "third": {"300 K": [-415, -223, -75, null], "600 K": [-506, -310, -134, -30], "900 K": [-560, -363, -177, -43]}}, "conductivity_over_relaxation_time_1e18_per_ohm_m_s": {"300 K": [0.05, 0.5, 4.6, null], "600 K": [0.047, 0.47, 4.4, 27], "900 K": [0.043, 0.43, 4.1, 26]}, "conductivity_over_relaxation_time_by_axis_1e18_per_ohm_m_s": {"best conducting": {"300 K": [0.054, 0.54, 5.0, null], "600 K": [0.051, 0.51, 4.8, 30], "900 K": [0.047, 0.47, 4.5, 29]}, "second": {"300 K": [0.053, 0.52, 4.8, null], "600 K": [0.049, 0.49, 4.6, 28], "900 K": [0.046, 0.45, 4.3, 27]}, "third": {"300 K": [0.043, 0.43, 3.9, null], "600 K": [0.04, 0.4, 3.7, 23], "900 K": [0.037, 0.37, 3.5, 21]}}, "fermi_level_above_the_conduction_band_bottom_eV": {"300 K": [-0.06, 0.01, 0.13, null], "600 K": [-0.18, -0.05, 0.11, 0.5], "900 K": [-0.32, -0.13, 0.08, 0.48]}, "conductivity_mass_in_electron_masses": {"300 K": [0.56, 0.57, 0.61, null], "600 K": [0.6, 0.61, 0.64, 1.0], "900 K": [0.65, 0.65, 0.69, 1.1]}, "seebeck_mass_in_electron_masses": {"300 K": [0.54, 0.55, 0.56, null], "600 K": [0.55, 0.55, 0.56, 0.57], "900 K": [0.56, 0.56, 0.57, 0.56]}, "highest_power_factor_over_relaxation_time_1e10_W_per_m_K2_s": {"300 K": 3.0, "600 K": 7.9, "900 K": 13}, "doping_at_that_power_factor_per_cm3": {"300 K": 3e+19, "600 K": 9e+19, "900 K": 1e+20}, "seebeck_coefficient_at_that_power_factor_microvolt_per_K": {"300 K": -134, "600 K": -139, "900 K": -150}, "gap_of_these_bands_eV": 3.88}, "structure": {"cell": {"a": 5.421, "b": 5.095, "c": 13.672, "beta": 109.52}, "sites": [["La", "4e", 0.1553, 0.1994, 0.1638], ["Sb", "4e", 0.4189, 0.2485, 0.4306], ["O", "4e", 0.0877, 0.1244, 0.333], ["O", "4e", 0.2563, 0.5638, 0.4722], ["O", "4e", 0.3632, 0.0714, 0.5552], ["O", "4e", 0.4948, 0.1045, 0.8136]], "relaxed_in": "r²SCAN", "starting_structure": "a calculated one from the Materials Project"}, "ground_state": {"method": "r²SCAN", "program": "our DFT code", "energy_above_hull_meV_per_atom": 0, "magnetic_order": "none"}, "notes_on_the_results": {"notes": ["The bands have a gap of 3.88 eV, against a gap of 3.89 eV without spin–orbit coupling. r²SCAN puts empty f bands too low and filled ones too high, so these results would be unreliable if the narrow f bands of La lay near a band edge, which this calculation doesn't tell.", "The sums count the calculated bands' states within 1.2 eV of the band edges, with BoltzTraP2's limit on the Fermi function's argument (fd._FD_XMAX) set to 60. For the second set, our script finds the mean squared velocity at each energy in bins of 0.005 meV, on up to eight randomly shifted k-meshes.", "BoltzTraP2 interpolated the bands from 785 k-points that symmetry leaves distinct, and misses further points near the edges by about 1 meV. The crystal's lattice planes lie up to 12.9 Å apart, so each k-point near a band edge was put on a line of 16 across the zone, at right angles to those planes. As a check, the sums were repeated with lines of half as many, and with a Fourier series that is smoother from one line to the next, each time with other random shifts. That changes the given tables of Seebeck coefficients and conductivities by 4% or less, with a coefficient's size taken as at least 86 μV/K and at most 500.", "A null Seebeck coefficient at one doping is where the Fermi level would lie over 0.5 eV beyond the gap, which wasn't calculated.", "The remaining notes are on the crystal's structure and ground state.", "Only estimates put some other structures of this formula higher, so one may still be lower. They rest partly on a stored DFT result in ABINIT's r²SCAN, shifted by a fit to the scale of our DFT code's r²SCAN, and partly on a structure that a learned potential relaxed, and DFT didn't."]}, "run_times": {"this_property": ["Our DFT code, r²SCAN+SOC single point with band energies, 3 runs (24 atoms, 32 k-points): from 32 s (bands at 33 k-points) to 79 s (bands at 106 k-points) on 16 vCPUs (AMD EPYC), summing to 2.7 min.", "Our DFT code, r²SCAN+SOC single point with band energies, 4 runs (24 atoms, 32 k-points, bands at 159 k-points): 1.8 to 12 min each on 16 vCPUs (Intel Xeon), summing to 23 min.", "BoltzTraP2, band interpolation and Boltzmann transport, 3 runs (24 atoms, 22 bands): from 33 s (397 irreducible k-points) to 49 s (785 irreducible k-points) on 4 vCPUs (Intel Xeon), summing to 2.2 min.", "Together these used 7.0 vCPU-hours."]}}